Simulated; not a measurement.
{"property": "charge levels of a point defect", "host": "Hf₀.₅Zr₀.₅O₂ in hafnia's polar orthorhombic form, with Hf and Zr in alternate (001) planes", "formula": "HfZrO4", "space_group": "Pc", "defect": "an interstitial O", "symbol": "O_i", "method": "The defects' values and the gaps are calculated by DFT, and not measured. The main ones are the hybrid HSE06's, with PBE0's and r²SCAN's beside them where those were obtained. The program is the DFT code, a plane-wave PAW code, at 420 eV, with one mean-value k-point in each supercell. In every functional the cell is held at r²SCAN's lattice, and the host's sites and the distances between them are r²SCAN's. At each charge r²SCAN relaxed many starts in the small cell (sites, bonds made or broken, spins and random moves), and the best of those in the main cell. HSE06 then relaxed the best few at the charges that might be stable, with further starts where a carrier might settle on one atom. PBE0, whose gap is wider, relaxed HSE06's lowest states again. Charged cells have Kumagai and Oba's correction (Phys. Rev. B 89, 195205), by our own code, with the static permittivity. Band edges are the perfect crystal's in the same functional, a hybrid's from a coarse mesh plus r²SCAN's change to a fine one, and they aren't shifted to the measured gap. As a check of the size, r²SCAN's lowest structures were relaxed again in the large cell. There is no spin–orbit coupling, dispersion term or vibrational energy. Each run's spin is collinear and fixed. Open shells with no net spin were tried only on dangling bonds in a covalent crystal, or where some moments had turned over by themselves. Holes on separate anions were mostly tried only with parallel spins, so their net spin is undecided.", "known_error": "Against 60 measured levels of pairs, most of them in Si and none a deep one in an oxide, this method's HSE06 missed by 0.09 eV on average and by at most 0.42, so close levels or spins may be in the wrong order, and 14 of the 60 came out metastable or at or beyond a band's edge. Against 18 measured binding energies HSE06 missed by 0.21 eV on average and by at most 0.74, nearly always binding too strongly. Other functionals' values weren't checked against measurements. Levels in wide-gap oxides and nitrides are probably less sure, since they move with the share of exact exchange. The large cell moved about 95% of r²SCAN's levels and bindings by 0.09 eV or less, though it tends to move a layered host's further. Searching 61 defects again, with three times the random moves, found a lower state in HSE06 for 5 of them, by 0.2 to 0.5 eV, and at 7 of 183 stable charges.", "definitions": "Each charge has the lowest sites, shape and spin that were found for it, so a level may join states on unlike sites. Levels are thermodynamic. Stable charges, structures and unlabelled values are HSE06's. A level at or just beyond an edge is of a localised state, and may lie inside the real gap, above all where HSE06's is too narrow. Another functional's values are for the same charges, from its own valence band, and may lie outside its own gap. They're left out where no such state was obtained in it, or its lowest isn't counted. A state isn't counted if a carrier has over 30% of its weight spread on the far half of the atoms, so shallow, hydrogen-like levels are missing, and such a donor or acceptor shows as charged across the gap. Nor is one in which the host breaks down at an extreme charge, by joining its anions with more holes than the parts bring or by further atoms leaving their sites, though most that have a milder charge's shape do count, as do most pairs with v_O at +2. Such states weren't searched in full. A state's energy is its cell's less the perfect cell's, with its electrons exchanged at the valence band's top and no reservoir for its atoms. Its nearest atoms are in Å from its middle. An atom's moment is the spin in its share of the cell, which can be a neighbour's dangling bond's. A small v is a vacancy.", "notes_with_values_in_HSE06_unless_they_name_another_method": ["At charges of +5 and above the search is much less sure in this polar host. In HSE06, like defects in polar HfO₂ and Hf₀.₅Zr₀.₅O₂ differed there by up to 2 eV.", "Some of these results are doubtful; see the notes after them."], "band_gap_eV": {"HSE06": 5.58, "PBE0": 6.35, "r2SCAN": 4.47}, "stable_charges_in_HSE06": [2, 0, -2], "charge_transition_levels": [{"transition": "(+2/0)", "above_valence_band_eV": {"HSE06": 0.94, "PBE0": 1.33, "r2SCAN": 0.13, "r2SCAN_in_the_large_cell": 0.13}, "below_conduction_band_in_HSE06_eV": 4.64}, {"transition": "(0/-2)", "above_valence_band_eV": {"HSE06": 2.31, "PBE0": 2.7, "r2SCAN": 1.47, "r2SCAN_in_the_large_cell": 1.48}, "below_conduction_band_in_HSE06_eV": 3.27}], "levels_of_metastable_charges_between": [{"transition": "(+2/+1)", "above_valence_band_eV": {"HSE06": 1.08, "PBE0": 1.47, "r2SCAN": 0.1, "r2SCAN_in_the_large_cell": 0.11}, "below_conduction_band_in_HSE06_eV": 4.5}, {"transition": "(+1/0)", "above_valence_band_eV": {"HSE06": 0.8, "PBE0": 1.18, "r2SCAN": 0.15, "r2SCAN_in_the_large_cell": 0.16}, "below_conduction_band_in_HSE06_eV": 4.78}, {"transition": "(0/-1)", "above_valence_band_eV": {"HSE06": 2.89, "PBE0": 3.28, "r2SCAN": 1.87, "r2SCAN_in_the_large_cell": 1.86}, "below_conduction_band_in_HSE06_eV": 2.69}, {"transition": "(-1/-2)", "above_valence_band_eV": {"HSE06": 1.74, "PBE0": 2.12, "r2SCAN": 1.08, "r2SCAN_in_the_large_cell": 1.1}, "below_conduction_band_in_HSE06_eV": 3.85}], "states": [{"method": "HSE06", "charge": 2, "stable_for_fermi_levels_eV": [0.0, 0.94], "net_spin_μB": 0, "structure": "One O lies between the sites, with 1 O at 1.44 Å, 2 Zr at 2.14 to 2.69 Å and 1 Hf at 2.25 Å. One O lies between the sites, with 1 O at 1.44 Å, 2 Hf at 2.12 to 2.18 Å and 1 Zr at 2.51 Å. A 3-fold site of O is empty, 1.42 Å from the O and 1.19 Å from the O. Those two atoms are 2.50 Å apart.", "energy_eV": {"HSE06": -564.822}, "of_which_Kumagai_Oba_correction_eV": 0.377, "nearest_atoms": ["O 0.39 -0.47 -1.14", "O -0.34 0.22 1.15", "O 1.29 -0.42 -2.27", "O -1.17 0.19 2.32", "Hf -2.01 1.43 0.68", "Zr 0.45 1.50 -1.97", "Hf 0.92 -1.53 0.78", "O 1.40 -0.50 2.67", "O -1.30 0.36 -2.66", "O -0.78 -2.51 -0.51", "O -0.78 2.50 -0.59", "Zr 0.56 1.29 3.23", "O 2.62 -0.48 0.13", "O -0.62 2.67 1.98", "O -2.64 -0.33 -0.07", "Zr -2.05 -1.37 -1.82", "O 1.82 2.23 -0.56", "O -0.55 -2.46 2.02", "O 1.93 -2.84 -0.56", "O -0.50 -2.40 -3.08"], "next_state_found": {"method": "HSE06", "higher_by_eV": {"HSE06": 0.78}, "net_spin_μB": 2, "structure": "One O lies 0.78 Å from a 3-fold site of O, with 1 O at 1.30 Å, 1 Zr at 2.18 Å and 1 Hf at 2.23 Å. Of the host's other atoms, these have drawn apart: Zr–O from 2.17 to 3.02 Å. Its largest moments, in μB, are 0.76 on O, 0.50 on O and 0.37 on O."}}, {"method": "HSE06", "charge": 1, "stable_for_fermi_levels_eV": null, "net_spin_μB": 1, "structure": "One O lies 0.72 Å from a 3-fold site of O, with 1 O at 1.30 Å, 1 Hf at 2.15 Å and 1 Zr at 2.20 Å. Of the host's other atoms, these have drawn together: O–Hf from 3.45 to 2.87 Å. Of the host's other atoms, these have drawn apart: Hf–O from 2.13 to 3.02 Å. Its largest moments, in μB, are 0.49 on O and 0.38 on O.", "energy_eV": {"HSE06": -563.739}, "of_which_Kumagai_Oba_correction_eV": 0.129}, {"method": "HSE06", "charge": 0, "stable_for_fermi_levels_eV": [0.94, 2.31], "net_spin_μB": 0, "structure": "One O lies 0.74 Å from a 3-fold site of O, with 1 O at 1.42 Å, 2 Hf at 2.09 to 2.75 Å and 2 Zr at 2.16 to 2.84 Å. Of the host's other atoms, these have drawn together: O–Hf from 3.45 to 2.76 Å. Of the host's other atoms, these have drawn apart: Hf–O from 2.13 to 2.98 Å.", "energy_eV": {"HSE06": -562.934}, "of_which_Kumagai_Oba_correction_eV": 0, "nearest_atoms": ["O 0.00 0.00 0.00", "O 0.11 -0.46 1.34", "Hf -0.46 -1.49 -1.39", "Zr -0.81 1.40 1.43", "O 1.30 -0.39 -2.08", "O -1.39 0.21 -2.06", "O 0.87 2.40 0.08", "O -2.55 0.33 0.65", "O 0.84 -2.62 0.02", "Hf 2.14 1.26 -1.19", "O 2.68 0.27 0.62", "Zr 2.00 -1.45 1.41", "O -1.77 -2.36 0.02"]}, {"method": "HSE06", "charge": -1, "stable_for_fermi_levels_eV": null, "net_spin_μB": 1, "structure": "One O lies between the sites, with 4 O at 2.00 to 2.53 Å, 2 Zr at 2.07 to 2.09 Å and 1 Hf at 2.34 Å. Of the host's other atoms, these have drawn together: O–Hf from 3.28 to 2.44 Å. Of the host's other atoms, these have drawn apart: Zr–O from 2.16 to 2.87 Å. Its largest moments, in μB, are 0.54 on O and 0.38 on O.", "energy_eV": {"HSE06": -560.043}, "of_which_Kumagai_Oba_correction_eV": 0.003}, {"method": "HSE06", "charge": -2, "stable_for_fermi_levels_eV": [2.31, 5.58], "net_spin_μB": 0, "structure": "One O lies between the sites, with 3 Zr at 2.07 to 2.87 Å, 1 Hf at 2.10 Å and 5 O at 2.30 to 2.55 Å. Of the host's other atoms, these have drawn together: O–Hf from 3.28 to 2.20 Å.", "energy_eV": {"HSE06": -558.307}, "of_which_Kumagai_Oba_correction_eV": 0.112, "nearest_atoms": ["O 0.00 0.00 0.00", "Zr 1.99 0.47 -0.35", "Zr -0.50 -1.99 -0.38", "Hf -0.17 0.49 2.03", "O 0.56 -1.08 -1.95", "O -1.09 -1.32 1.65", "O 1.72 -0.39 1.65", "O 0.93 2.07 0.85", "O -1.85 1.55 0.80", "O 1.04 1.75 -1.77", "O -1.58 1.46 -1.80", "O -2.28 -1.15 -1.20", "Zr -0.54 2.78 -0.48"], "next_state_found": {"method": "HSE06", "higher_by_eV": {"HSE06": 0.03}, "net_spin_μB": 0, "structure": "One O lies between the sites, with 2 Zr at 2.05 to 2.19 Å, 2 Hf at 2.09 to 2.76 Å and 5 O at 2.31 to 2.62 Å. One O lies between the sites, with 2 Hf at 2.07 to 2.08 Å, 1 Zr at 2.10 Å and 6 O at 2.31 to 2.68 Å. A 3-fold site of O is empty, 1.02 Å from the O and 1.32 Å from the O. Those two atoms are 2.31 Å apart."}}], "search": {"charges_tried": [-8, -7, -6, -5, -4, -3, -2, -1, 0, 1, 2], "r2SCAN_relaxations_in_the_small_cell": 931, "r2SCAN_relaxations_in_the_main_cell": 98, "HSE06_relaxations": 57}, "host_crystal": {"lattice": "relaxed in r²SCAN", "primitive_cell_Å": ["0.0000 5.0513 0.0000", "-0.0078 0.0000 5.0786", "5.2656 0.0000 -0.0080"], "atoms_Å": ["Hf 0.1747 1.1744 0.0010", "Zr 5.1052 3.8692 2.5347", "Zr 2.4724 1.1821 2.5387", "Hf 2.8075 3.8769 -0.0031", "O 0.6838 2.1651 1.8207", "O 4.5383 2.8609 4.3656", "O 1.9054 2.1904 4.3696", "O 3.3166 2.8862 1.8166", "O 1.2180 4.8622 3.8199", "O 4.0558 0.1906 1.2611", "O 1.4230 4.8608 1.2651", "O 3.8508 0.1891 3.8159"], "static_permittivity_in_r2SCAN_xx_yy_zz": [20.5, 25.8, 24.5], "supercells": {"small": {"atoms": 96, "nearest_image_Å": 10.5}, "main": {"atoms": 144, "nearest_image_Å": 12.5, "matrix": [[-2, 1, -1], [1, -2, -1], [-1, -2, 1]], "k_point": [0.188, 0.187, -0.25]}, "large": {"atoms": 312, "nearest_image_Å": 16}}}, "notes_on_the_results": {"notes_with_values_in_HSE06_unless_they_name_another_method": ["O_i(+2) has more of the host's atoms off their sites than at -2, so its further carriers may be held by the rearranged host as much as by the defect.", "As the cell gives it, O_i would also take the charge -3, -4 and -6 within 0.5 eV of the conduction band. That isn't counted, as those electrons may be the host's own, and so may those of any level as near to that band.", "In HSE06 the host traps a hole by itself, 0.34 eV from the band's edge, so a further one that a defect holds no more than 0.05 eV deeper isn't counted."]}, "run_times": ["search of many r²SCAN relaxations, four at a time, in the small cell, 11 runs (97 atoms): 2,021 to 7,908 s each on 16 vCPUs (AMD EPYC).", "r²SCAN relaxation, in the main cell, 99 runs: 55 to 844 s each on 8 vCPUs (AMD EPYC, Intel Xeon).", "HSE06 band edges, in the primitive cell (12 atoms): 27 s on 32 vCPUs (AMD EPYC).", "r²SCAN band edges, in the primitive cell, 2 runs (12 atoms): 9 to 48 s each on 32 vCPUs (AMD EPYC).", "HSE06 relaxation, in the main cell, 58 runs: 7 to 33 s each on one H100.", "r²SCAN relaxation, in the large cell: 78 s on 32 vCPUs (AMD EPYC).", "r²SCAN relaxation, in the large cell, 11 runs: 6 to 30 s each on one H100.", "PBE0 relaxation, in the main cell, 12 runs: 6 to 13 s each on one H100.", "PBE0 band edges, in the primitive cell (12 atoms): 24 s on 32 vCPUs (AMD EPYC)."]}